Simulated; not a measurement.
{"film": "NiSi", "face": "NiSi(111)", "precursor": "Ni(CH2CHCH2)Cp", "co_reactants": ["SiH2Cl2"], "abbreviations": {"CpH": "cyclopentadiene, C5H6", "Cp": "cyclopentadienyl, C5H5"}, "about": "A calculated cycle of thermal atomic layer deposition (ALD), in growth on one face of the film itself, so it says nothing of nucleation on another material. Its values are calculated, and use a measurement only where they say so. The precursor and the process may never have been tried, and volatility wasn't calculated. * marks an adsorbed species, (g) a gas and (s) a solid. Formulas show which atoms are joined, and no multiple bonds.", "caveat": "In rev-vdW-DF2's tests of this slab with Cl, CO and an adatom, a finer k-mesh than the energies' moved an energy of adsorption by up to 0.01 eV (0.8%), a wider cell (where the site was the same) by 0.009 eV (0.7%), and more held layers by 0.03 eV (2.3%), where the percentages are of those energies' mean size.", "series": ["Thermal ALD on NiSi(111) with SiH2Cl2, in which the metal's precursor changes", "Thermal ALD on NiSi(111) from Ni(CH2CHCH2)Cp, in which the co-reactant changes", "Thermal ALD from Ni(CH2CHCH2)Cp and SiH2Cl2, in which the film or its face changes"], "conditions": "Ni(CH2CHCH2)Cp at 10 Pa for 2 s, then SiH2Cl2 at 100 Pa for 10 s, each followed by 5 s in vacuum.", "method": {"slab": "The slab was cut from the crystal at rev-vdW-DF2's lattice (a = 5.156, b = 3.364, c = 5.600 Å), and is 8.2 Å thick, with its lowest 57% of atoms held and Ni and Si outermost. In rev-vdW-DF2 it had the lowest surface energy, by only 1 to 3%, of 39 endings of 9 low-index faces that aren't polar, each in its smallest cell, at chemical potentials midway between those of the film's equilibria with its two neighbouring solids.", "dft": "Plane-wave PAW DFT in our DFT code. Each adsorbed fragment and each step was calculated alone on a slab about 11 to 14 Å wide. Learned potentials proposed poses and paths, and rev-vdW-DF2 gave the structures and the adsorbates' harmonic vibrations. r²SCAN+rVV10, optB88-vdW and RPBE are single points on those. optB88-vdW is close kin to rev-vdW-DF2, so their agreement shows little. RPBE has no dispersion, and can leave a molecule unbound on those structures, which acts as a false barrier to its landing, so its kinetics means little for bulky precursors.", "network": "The steps were listed by rule: the loss of each ligand, the scissions of small fragments, chosen transfers of H and of ligands, and the ways to volatile products. A step outside that list may be faster. A metal complex or silane that any of our cycles doses is taken only in the pose in which it lands, even where a step makes it on the face. Some have a form that is lower by 0.2 to about 2 eV, so such a step can be far too slow. A larger ligand breaks down only by the one or two routes that a rough search with the learned potential PET-MAD found easiest, and takes H in one order. That choice matters: for one Ru precursor, adding other cycles' carbon fragments cut the growth 7 to 600 times, and the precursor's own deposition thousands of times.", "rates": "Harmonic transition-state theory, on the adsorbates' own modes less a saddle's lowest, with those under 50 cm⁻¹ raised to that, and ideal gases with their full entropy. There's no tunnelling, and equivalent paths count once. Diffusion and a molecule's landing in its adsorbed state are assumed to have no barrier. An atom joins or leaves a solid, with no barrier, as a bare adatom. On a flat face a lone one usually lies well above the solid, so the last ligand may leave more easily at a real step or island. A metal atom can also do so with one of the face's O, as at a kink, and in a further run with one halogen. Either can give etching, which may or may not be real. Where DFT's layers of a compound film's own elements, or of Al or Zn, gather into islands, atoms also pass straight between those and the solids, which can speed etching as well as growth, though a step's values are a lone adatom's. Other atoms first have to leave theirs.", "simulation": "Our own mean-field rate equations, with 15 sites a nm² and nothing fitted to measurements, ran from the clean face for up to 100 cycles. Residues can go on building up for thousands, so even a growth that isn't marked as still changing may later fall, or stop. By-products never return, one with a metal, Si or B but no C or H leaves no faster than its vapour pressure in that functional allows (where it isn't also a reactant, and the calculated solids and 100 Pa of O2 can make it up; RPBE's is often many powers of ten above the others', and can give false etching), and the face keeps its structure. In a cycle, residues stay on top and block the face, and a solid that their chemical potentials favour is only noted. The precursor was also run by itself, on the steps that all its cycles on this face share, and once more with its metal's carbides, nitrides, oxides and phosphides free to grow and one atomic layer of the film within reach. Any carbon of its own can also become graphite, with no barrier, in a third such run, and in no other. In those three its own O, and its N except on a nitride, are crowded as its other fragments are. No other solid has a surface of its own, so the model can miss the growth of an oxide that ends a real window. The cycles ended sooner only where they repeated exactly, or were very slow to integrate. Any others are marked as still changing if their deposit varied by over 5% plus 0.005 atoms a nm² in the last 30, unless they swing. A swing's mean can depend on the time steps. The metal and each calculated compound of the film's two elements can grow, with no barrier to nucleation or to mixing, though a bare metal atom reaches a compound only through its pure solid, and one atomic layer of the earlier film can react in each cycle, or in the whole of a reactant's run by itself. Many windows rest on that depth. Si or B that nothing takes up stays adsorbed, so its dose limits itself by assumption. Bare foreign adatoms that are under 1e-20 a site name no solid, unless the face also holds islands of them, or bare carbon chains.", "crowding": "A fragment's binding weakens as in DFT's layers of it, or of one with the same two or more atoms other than H, and steeply beyond the densest, which a small cell can make too sharp for a large ligand. Any other, and NH3, is raised by the layer's spreading pressure times its van der Waals footprint, and if it's volatile by at most its binding. Any attraction in DFT's layers is left out, unless single atoms gather into islands. A gas with a calculated vapour pressure counts as volatile above 1e-4 Pa, a sharp switch that can itself start or stop the growth. Only this cycle's own layers lend their curves, so another cycle on this face may crowd the same fragment differently. A molecule that may lie on top of the layer takes almost no room, so one that evaporates slowly can pile up past a layer. A metal complex's saddle is raised as its reactants are, and any other by the mean of its two sides. There are no hydrogen bonds between unlike species, so NH3 and H2O are hindered too much. In 5678 of our rev-vdW-DF2 calculations of a fragment or a saddle in a layer of another, made after this rule was chosen, the mean rise was 0.52 eV, and 0.80 eV by this rule, whose mean error was 0.50 eV (77% of the rises' mean size). 40% of those layers were of O, CO, Cl or F, and 75% on pure metals. A full layer can jam, since a step's products need their whole size in it, which can give a false lack of growth. Growth can be very sensitive to those sizes: making one residue 7% smaller cut one cycle's a hundredfold, and giving fragments that differ only in H their own sizes, in place of one, moved some onsets by over 200 K, in several functionals alike. The model also assumes that H crowds only H, that bare metal atoms crowd only each other, that a co-reactant's own O, N, halogen, Si, B, Al or Zn species crowd only each other (but for O beside a halide or oxide precursor), and that all the rest crowd each other. In DFT's layers those groups do crowd each other. The assumption stands in for a real layer's defects and for reactions on top of it, so the groups' amounts can add up to more than a real face holds. One further run has a single group. Where a layer was calculated in two cells, and its lone fragment binds more strongly in the wider one than in the narrower, that gain is left out, as is any smaller repulsion."}, "checks_against_measurements": ["This model missed our pass mark against published processes (70% of each outcome right, and temperatures within 50 K, better than guessing their median and 75% in order). So did an earlier version, whose cases guided its changes. It ran at its own doses, on flat faces, and is fitted to no case, but wasn't built blind to any. Growth counted, self-limited or not, at any temperature that the paper tried, unless one foreign solid stayed favoured. The figures are rev-vdW-DF2's. Its new cases are too few for a pass. Of 6 processes that grew the metal, it grew it in 3, but all of those are just old cases with one more dose. In 6 that grew an oxide or a nitride, it grew no metal, but nothing else either. For 7 precursors, its temperatures of decomposition were a mean 219 K from the published ones (42% of the absolute temperature; +162 K with its sign), or 120 K (23%; +40 K) if their carbon can become graphite, against 85 K for guessing their median. Many of the published ones are only upper bounds, and one is disputed. On the old cases, which are no test of the changes, it grew the metal in 19 of the 24 that did (RPBE in 4, and rev-vdW-DF2 in 2 if every adsorbate crowds every other), and wrongly in 3 of the 11 that didn't. It was off by 78 K (16%; +58 K) in 18 lowest reported temperatures of growth, against 47 K for guessing, and by 267 K (50%; +255 K) in 8 of decomposition, or 126 K (24%; +37 K) with graphite, against 86 K. Temperatures outside 50 to 650 °C count as those ends, and without graphite 9 of the 15 precursors didn't decompose below 650 °C. Most of the processes that grew the metal burn the ligands of Ru, Rh or Ir, and none confirms the model's growth from a chloride, or of a silicide or an aluminide.", "Against the tabulated enthalpies of 26 whole reactions of 12 precursors (halides, carbonyls and RuO₄), for each molecule of precursor, the mean absolute error was 1.57 eV (47% of the mean size) in rev-vdW-DF2, 1.59 (47%) in r²SCAN+rVV10, 1.94 (57%) in optB88-vdW and 1.76 (52%) in RPBE. Every one was too far uphill in every method, so the methods' spread doesn't show this error. VASP repeated three of them in all but RPBE, and was a further 0.05 to 0.36 eV uphill (2% to 13% of the error). In rev-vdW-DF2, 93 differences between them of over 0.3 eV (5.1 on average) were 15% off, and 95% had the right sign. So rev-vdW-DF2 missed our pass mark (0.5 eV and 15%). For 3 that burn two precursors' ligands, the mean absolute error was 5.53 eV (8.9% of the mean size) in rev-vdW-DF2, 4.46 (7.1%) in r²SCAN+rVV10, 5.67 (9.1%) in optB88-vdW and 4.88 (7.8%) in RPBE. So rev-vdW-DF2 missed our pass mark (the same).", "Against 15 barriers of small molecules on Ru, Rh, Ir and NiAl, derived from measurements (three are those of functionals that match molecular beams, one of them RPBE), the mean absolute error was 0.41 eV (46% of the mean size) in rev-vdW-DF2, 0.50 (55%) in r²SCAN+rVV10, 0.35 (39%) in optB88-vdW and 0.16 (18%) in RPBE. On average rev-vdW-DF2 put the 7 from the gas 0.56 eV (77%) too low, the 5 splittings on the surface 0.29 eV (31%) too low and the 3 recombinations 0.28 eV (22%) too high. In rev-vdW-DF2, 29 differences between them of over 0.2 eV (0.87 on average) were 58% off, and 86% had the right sign. So rev-vdW-DF2 missed our pass mark (0.2 eV and 25%, with differences under 50% off and 85% right in sign). RPBE met it. Trends between faces are barely tested. No measured case had a halogen, a precursor or a large ligand, or was on Mo or a silicide.", "Against 9 binding energies of H, O and small molecules on Ru, Rh and Ir, derived from measurements, the mean absolute error was 0.33 eV (29% of the mean size) in rev-vdW-DF2, 0.49 (43%) in r²SCAN+rVV10, 0.33 (29%) in optB88-vdW and 0.29 (25%) in RPBE. In rev-vdW-DF2, all of them were too strong. RPBE's error is mostly that of NH₃ and two alkanes, which it binds too weakly or not at all. In rev-vdW-DF2, 7 differences between them of over 0.2 eV (0.61 on average) were 25% off, and 100% had the right sign. So rev-vdW-DF2 missed our pass mark (0.2 eV and 25%, with differences under 50% off and 85% right in sign). Trends between faces are barely tested. No measured case had a halogen, a precursor or a large ligand, or was on Mo or a compound."], "this_network": {"fragments": 77, "steps": {"with a saddle": 109, "with no saddle on their lowest proposed path": 1, "with an estimated top": 3, "dropped, since a fragment of theirs falls apart by itself": 1}, "layers": 15}, "how_steps_are_given": "Each functional's list is the reaction energy and the barrier (electronic, in eV), and log10 of the rate constant per second at 200, 300 and 400 °C. All are for the bare face, and count from reactants that lie apart, so crowding changes them. A rate is the constant times each reactant's coverage, and a landing's is for one site at its dose's pressure. The bonds and the prefactor are rev-vdW-DF2's, and the prefactor goes with the electronic barrier at 300 °C. The lists of fastest steps rank only scissions, chosen transfers and desorption, and not additions or most other reverse steps, which may be faster.", "cycle": {"simulation": "rev-vdW-DF2's at 400 °C", "outcome": "no growth of NiSi, with solid C favoured", "route": "A closed route for one unit of film, which doesn't run at any useful rate. It's pieced together from the commonest steps in any of that simulation's cycles, with a preference for taking up a co-reactant and for ordinary by-products. It builds more of a large ligand than it takes up, by running that ligand's breakdown backwards. That is unlikely to be real, as the listed steps can make few other large molecules.", "net": {"reaction": "Ni(CH2CHCH2)Cp(g) + SiH2Cl2(g) → NiSi(s) + 8/5 CpH(g) + 1/5 H2(g) + 2 HCl(g)", "electronic energy, and free energy at 200, 300 and 400 °C with each gas at 1 bar, in eV": {"rev-vdW-DF2": [0.17, -0.99, -1.21, -1.42], "r²SCAN+rVV10": [0.43, -0.73, -0.95, -1.17], "optB88-vdW": [0.37, -0.79, -1.01, -1.23], "RPBE": [0.26, -0.9, -1.12, -1.34]}, "agreement": "The functionals agree on the sign at 300 °C, where they differ by up to 0.26 eV, or 24% of its mean size.", "by_other_methods": {"about": "Enthalpy at 298 K, partly from measurement. The gases and the solid's free atoms are in each method, in Gaussians, with rev-vdW-DF2's vibrations. The atoms condense by their elements' measured enthalpies of sublimation (CRC Handbook, 2000), and a compound forms from its elements in rev-vdW-DF2. It has no spin–orbit coupling, whose lowering of a heavy atom would put deposition further downhill. No rate or simulation uses it. Against the tabulated enthalpies of 12 reductions of gaseous halides and oxides by H₂, the mean absolute error was 0.46 eV (20% of the mean size) in ωB97M-V, 0.55 (23%) in ωB97M(2) and 0.35 (15%) in CCSD(T). So ωB97M-V missed our pass mark (0.5 eV and 15%). On the 26 reactions by which the slabs' methods were checked, the mean absolute error was 0.72 eV (21% of the mean size) in ωB97M-V, 0.85 (25%) in ωB97M(2) and 0.32 (9.4%) in CCSD(T). On the 3 that burn ligands, the mean absolute error was 1.68 eV (2.7% of the mean size) in ωB97M-V, 1.68 (2.7%) in ωB97M(2) and 0.32 (2.1%) in CCSD(T) (on the 1 that gave a value). No scored case had Rh or Ir. The double hybrid ωB97M(2) can break down on Ni and Co complexes: it gives 4.0 eV for Ni(CO)4 → Ni + 4 CO, over twice CCSD(T)'s 1.9. No scored case had Co.", "enthalpy_at_25_°C_eV": {"CCSD(T)": 0.43, "ωB97M-V": -0.47, "ωB97M(2)": 1.46}}}, "doses": [{"dose": "Ni(CH2CHCH2)Cp", "sum": "Ni(CH2CHCH2)Cp(g) → Ni* + 8/5 CpH(g) + 1/5 H2(g)", "steps": [{"step": "Ni(CH2CHCH2)Cp(g) → Ni(CH2CHCH2)(Cp)*", "rev-vdW-DF2": [-1.93, 0.0, 3.8, 3.8, 3.7], "r²SCAN+rVV10": [-2.15, 0.0, 3.8, 3.8, 3.7], "optB88-vdW": [-2.04, 0.0, 3.8, 3.8, 3.7], "RPBE": [-0.57, 0.0, 3.7, 2.8, 2.3]}, {"step": "Ni(CH2CHCH2)(Cp)* → Ni(Cp)* + CH2CHCH2*", "rev-vdW-DF2": [-2.65, 0.48, 8.7, 9.6, 10.2], "r²SCAN+rVV10": [-2.92, 0.49, 8.6, 9.5, 10.2], "optB88-vdW": [-2.53, 0.48, 8.7, 9.6, 10.2], "RPBE": [-2.44, 0.43, 9.2, 10.0, 10.6], "bonds_at_the_saddle": "Ni–C 2.86 Å", "log10_prefactor": 13.9}, {"step": "Ni(Cp)* → Ni* + (Cp)*", "rev-vdW-DF2": [-0.29, 1.06, 1.6, 3.6, 4.9], "r²SCAN+rVV10": [-0.38, 1.1, 1.3, 3.3, 4.7], "optB88-vdW": [-0.23, 1.04, 1.9, 3.8, 5.2], "RPBE": [-0.02, 1.24, -0.3, 2.0, 3.6], "bonds_at_the_saddle": "Ni–C 2.95 Å", "log10_prefactor": 12.9}, {"step": "CH2CHCH2* → CH2CHCH* + H*", "rev-vdW-DF2": [0.37, 1.31, 1.2, 3.3, 4.8], "r²SCAN+rVV10": [0.28, 1.34, 0.8, 3.0, 4.6], "optB88-vdW": [0.37, 1.38, 0.4, 2.6, 4.2], "RPBE": [0.34, 1.39, 0.3, 2.6, 4.2], "bonds_at_the_saddle": "C–H 1.76 Å", "log10_prefactor": 14.8}, {"step": "CH2CHCH* → CHCHCH* + H*", "rev-vdW-DF2": [-0.31, 0.84, 5.8, 7.1, 8.0], "r²SCAN+rVV10": [-0.37, 0.89, 5.2, 6.6, 7.6], "optB88-vdW": [-0.37, 0.87, 5.4, 6.8, 7.7], "RPBE": [-0.31, 0.9, 5.1, 6.5, 7.5], "bonds_at_the_saddle": "C–H 1.58 Å", "log10_prefactor": 14.4}, {"step": "CHCHCH* → C2H2* + CH*", "times": "2/5", "rev-vdW-DF2": [0.18, 1.6, -3.5, -0.6, 1.4], "r²SCAN+rVV10": [0.06, 1.6, -3.4, -0.6, 1.4], "optB88-vdW": [0.27, 1.67, -4.2, -1.2, 0.9], "RPBE": [0.25, 1.78, -5.3, -2.2, 0.1], "bonds_at_the_saddle": "C–C 2.24 Å", "log10_prefactor": 13.5}, {"step": "2 CH* → C2H2*", "times": "1/5", "rev-vdW-DF2": [-0.19, 1.48, -3.1, -0.3, 1.6], "r²SCAN+rVV10": [-0.15, 1.59, -4.2, -1.2, 0.9], "optB88-vdW": [-0.2, 1.5, -3.3, -0.5, 1.5], "RPBE": [-0.3, 1.45, -2.7, 0.0, 1.9], "bonds_at_the_saddle": "C–C 2.11 Å", "log10_prefactor": 12.7}, {"step": "CHCHCH* + C2H2* → CHCHCHCHCH*", "times": "3/5", "rev-vdW-DF2": [0.59, 1.48, -2.8, -0.1, 1.8], "r²SCAN+rVV10": [0.75, 1.67, -4.8, -1.7, 0.4], "optB88-vdW": [0.62, 1.49, -2.9, -0.2, 1.8], "RPBE": [0.76, 1.67, -4.8, -1.7, 0.4], "bonds_at_the_saddle": "C–C 2.11 Å", "log10_prefactor": 12.9}, {"step": "CHCHCHCHCH* → (Cp)*", "times": "3/5", "rev-vdW-DF2": [-0.45, 1.17, 0.9, 3.0, 4.5], "r²SCAN+rVV10": [-0.36, 1.28, -0.3, 2.0, 3.7], "optB88-vdW": [-0.39, 1.25, 0.0, 2.3, 3.9], "RPBE": [-0.47, 1.2, 0.5, 2.7, 4.3], "bonds_at_the_saddle": "C–C 2.28 Å", "log10_prefactor": 13.3}, {"step": "(Cp)* + H* → CpH*", "times": "8/5", "rev-vdW-DF2": [0.35, 1.22, 0.4, 2.6, 4.1], "r²SCAN+rVV10": [0.45, 1.38, -1.3, 1.2, 3.0], "optB88-vdW": [0.37, 1.24, 0.2, 2.4, 4.0], "RPBE": [0.32, 1.19, 0.7, 2.9, 4.4], "bonds_at_the_saddle": "C–H 1.46 Å", "log10_prefactor": 13.3}, {"step": "CpH* → CpH(g)", "times": "8/5", "rev-vdW-DF2": [1.98, 1.98, -1.5, 2.1, 4.6], "r²SCAN+rVV10": [2.3, 2.3, -4.9, -0.7, 2.2], "optB88-vdW": [1.89, 1.89, -0.5, 2.9, 5.2], "RPBE": [0.78, 0.78, 11.3, 12.7, 13.1], "log10_prefactor": 19.5}, {"step": "2 H* → H2*", "times": "1/5", "rev-vdW-DF2": [1.15, 1.33, -0.4, 2.0, 3.7], "r²SCAN+rVV10": [1.43, 1.52, -2.3, 0.4, 2.3], "optB88-vdW": [1.15, 1.39, -1.0, 1.5, 3.2], "RPBE": [1.08, 1.35, -0.6, 1.8, 3.5], "bonds_at_the_saddle": "H–H 0.88 Å", "log10_prefactor": 13.7}, {"step": "H2* → H2(g)", "times": "1/5", "rev-vdW-DF2": [0.07, 0.07, 10.9, 10.9, 10.8], "r²SCAN+rVV10": [0.06, 0.06, 11.0, 11.0, 10.9], "optB88-vdW": [0.08, 0.08, 10.7, 10.7, 10.7], "RPBE": [-0.02, 0.0, 11.8, 11.6, 11.4], "log10_prefactor": 11.5}]}, {"dose": "SiH2Cl2", "sum": "Ni* + SiH2Cl2(g) → NiSi(s) + 2 HCl(g)", "steps": [{"step": "SiH2Cl2(g) → SiH2Cl2*", "rev-vdW-DF2": [-0.4, 0.0, 4.9, 4.9, 4.8], "r²SCAN+rVV10": [-0.42, 0.0, 4.9, 4.9, 4.8], "optB88-vdW": [-0.49, 0.0, 4.9, 4.9, 4.8], "RPBE": [0.21, 0.21, -0.5, 0.1, 0.6]}, {"step": "SiH2Cl2* → SiHCl2* + H*", "rev-vdW-DF2": [-1.27, 0.18, 9.8, 10.1, 10.3], "r²SCAN+rVV10": [-1.47, 0.16, 10.0, 10.3, 10.5], "optB88-vdW": [-1.24, 0.27, 8.9, 9.4, 9.7], "RPBE": [-1.21, 0.28, 8.8, 9.3, 9.6], "bonds_at_the_saddle": "Si–H 1.56 Å", "log10_prefactor": 11.7}, {"step": "SiHCl2* → SiCl2* + H*", "rev-vdW-DF2": [-0.55, 0.32, 9.9, 10.4, 10.7], "r²SCAN+rVV10": [-0.65, 0.34, 9.7, 10.3, 10.6], "optB88-vdW": [-0.5, 0.44, 8.7, 9.4, 9.9], "RPBE": [-0.51, 0.48, 8.3, 9.0, 9.6], "bonds_at_the_saddle": "Si–H 1.90 Å", "log10_prefactor": 13.2}, {"step": "SiCl2* → SiCl* + Cl*", "rev-vdW-DF2": [-0.84, 0.35, 8.6, 9.2, 9.7], "r²SCAN+rVV10": [-1.06, 0.34, 8.7, 9.3, 9.8], "optB88-vdW": [-0.74, 0.46, 7.4, 8.3, 8.9], "RPBE": [-0.78, 0.54, 6.5, 7.6, 8.2], "bonds_at_the_saddle": "Cl–Si 2.42 Å", "log10_prefactor": 12.3}, {"step": "SiCl* → Cl* + Si*", "rev-vdW-DF2": [-0.37, 0.65, 5.4, 6.6, 7.4], "r²SCAN+rVV10": [-0.43, 0.63, 5.6, 6.8, 7.6], "optB88-vdW": [-0.37, 0.72, 4.6, 5.9, 6.9], "RPBE": [-0.32, 0.76, 4.2, 5.6, 6.6], "bonds_at_the_saddle": "Si–Cl 2.78 Å", "log10_prefactor": 12.3}, {"step": "Cl* + H* → HCl*", "times": "2", "rev-vdW-DF2": [1.89, 1.94, -7.1, -3.6, -1.1], "r²SCAN+rVV10": [2.16, 2.17, -9.5, -5.6, -2.8], "optB88-vdW": [1.92, 2.02, -7.9, -4.3, -1.7], "RPBE": [1.82, 1.96, -7.3, -3.7, -1.2], "bonds_at_the_saddle": "Cl–H 1.40 Å", "log10_prefactor": 13.5}, {"step": "HCl* → HCl(g)", "times": "2", "rev-vdW-DF2": [0.28, 0.28, 11.5, 11.9, 12.1], "r²SCAN+rVV10": [0.29, 0.29, 11.3, 11.7, 12.0], "optB88-vdW": [0.31, 0.31, 11.2, 11.6, 11.9], "RPBE": [-0.04, 0.0, 13.0, 13.1, 13.1], "log10_prefactor": 14.3}, {"step": "Ni* → Ni(s)", "reaction_energy_eV": {"rev-vdW-DF2": 0.51, "r²SCAN+rVV10": 0.51, "optB88-vdW": 0.49, "RPBE": 0.59}}, {"step": "Ni(s) + Si* → NiSi(s)", "reaction_energy_eV": {"rev-vdW-DF2": -0.52, "r²SCAN+rVV10": -0.36, "optB88-vdW": -0.51, "RPBE": -0.45}}]}]}, "competing_reactions": {"fastest_steps_of_each_reactant_and_ligand": {"Ni(CH2CHCH2)(Cp)*": [{"step": "Ni(CH2CHCH2)(Cp)* → Ni(CH2CHCH2)* + (Cp)*", "note": "Its top is the highest of several saddles.", "rev-vdW-DF2": [-2.33, 0.38, 9.3, 10.0, 10.4], "r²SCAN+rVV10": [-2.57, 0.4, 9.1, 9.8, 10.3], "optB88-vdW": [-2.19, 0.41, 9.0, 9.7, 10.2], "RPBE": [-1.96, 0.43, 8.7, 9.5, 10.1], "bonds_at_the_saddle": "Ni–C 2.12 Å", "log10_prefactor": 13.3}, {"step": "Ni(CH2CHCH2)(Cp)* → Ni(Cp)* + CH2CHCH2*", "values": "as above"}, {"step": "Ni(CH2CHCH2)(Cp)* → Ni(cyclo[CCHCHCHCH])(CH2CHCH2)* + H*", "note": "Its top is the highest of several saddles.", "rev-vdW-DF2": [-1.34, 3.3, 5.0, 6.2], "r²SCAN+rVV10": [-1.47, 1.18, 2.2, 4.1, 5.4], "optB88-vdW": [-1.35, 1.17, 2.2, 4.1, 5.4], "RPBE": [-1.29, 1.25, 1.3, 3.4, 4.8], "bonds_at_the_saddle": "C–H 1.36 Å", "log10_prefactor": 14.4}, {"step": "Ni(CH2CHCH2)(Cp)* → Ni(CH2CHCH2)Cp(g)", "rev-vdW-DF2": [1.93, 1.93, -1.3, 2.1, 4.5], "r²SCAN+rVV10": [2.15, 2.15, -3.7, 0.1, 2.8], "optB88-vdW": [2.04, 2.04, -2.5, 1.1, 3.6], "RPBE": [0.57, 0.57, 13.0, 13.1, 13.1], "log10_prefactor": 19.0}], "SiH2Cl2*": [{"step": "SiH2Cl2* → SiH2Cl2(g)", "rev-vdW-DF2": [0.4, 0.4, 12.0, 12.5, 12.9], "r²SCAN+rVV10": [0.42, 0.42, 11.8, 12.3, 12.7], "optB88-vdW": [0.49, 0.49, 11.0, 11.7, 12.2], "RPBE": [-0.21, 0.0, 13.0, 13.1, 13.1], "log10_prefactor": 16.0}, {"step": "SiH2Cl2* → SiHCl2* + H*", "values": "as above"}, {"step": "SiH2Cl2* → SiH2Cl* + Cl*", "note": "In DFT further bonds parted beyond its top.", "rev-vdW-DF2": [-1.33, 0.32, 8.8, 9.3, 9.7], "r²SCAN+rVV10": [-1.51, 0.27, 9.3, 9.8, 10.1], "optB88-vdW": [-1.31, 0.41, 7.9, 8.6, 9.1], "RPBE": [-1.21, 0.51, 6.8, 7.7, 8.3], "bonds_at_the_saddle": "Si–Cl 2.07 Å", "log10_prefactor": 12.2}], "CH2CHCH2*": [{"step": "CH2CHCH2* → CH2CHCH* + H*", "values": "as above"}], "(Cp)*": [{"step": "(Cp)* → cyclo[CCHCHCHCH]* + H*", "rev-vdW-DF2": [0.35, 1.64, -2.6, 0.2, 2.2], "r²SCAN+rVV10": [0.31, 1.68, -3.1, -0.1, 1.9], "optB88-vdW": [0.28, 1.65, -2.8, 0.1, 2.1], "RPBE": [0.14, 1.78, -4.1, -1.0, 1.1], "bonds_at_the_saddle": "C–H 1.87 Å", "log10_prefactor": 14.6}, {"step": "(Cp)* → CHCHCHCHCH*", "rev-vdW-DF2": [0.45, 1.62, -3.4, -0.5, 1.6], "r²SCAN+rVV10": [0.36, 1.63, -3.6, -0.6, 1.5], "optB88-vdW": [0.39, 1.65, -3.7, -0.7, 1.4], "RPBE": [0.47, 1.68, -4.0, -1.0, 1.1], "bonds_at_the_saddle": "C–C 2.28 Å", "log10_prefactor": 13.8}]}, "the_precursor_alone": {"about": "One dose and purge of the precursor on the clean face at 400 °C, in rev-vdW-DF2's simulation.", "gases_given_off_less_taken_up_per_nm2": {"H2(g)": 6.4, "Ni(CH2CHCH2)Cp(g)": -5.2, "CpH(g)": 3.0, "C2H2(g)": 0.67, "CH3CHCH2(g)": 0.0056}, "left_on_each_nm2": {"Ni*": 2.6, "cyclo[CCCHCHCH]*": 2.6, "cyclo[CH(Si)CHCHCHCH]*": 2.5}, "one_of_its_routes": "Ni(CH2CHCH2)Cp(g) → Ni* + 8/5 CpH(g) + 1/5 H2(g)", "steps": [{"step": "Ni(CH2CHCH2)Cp(g) → Ni(CH2CHCH2)(Cp)*", "values": "as above"}, {"step": "Ni(CH2CHCH2)(Cp)* → Ni(CH2CHCH2)* + (Cp)*", "values": "as above"}, {"step": "Ni(CH2CHCH2)* → Ni* + CH2CHCH2*", "rev-vdW-DF2": [-0.61, 0.9, 2.8, 4.4, 5.6], "r²SCAN+rVV10": [-0.73, 0.92, 2.5, 4.3, 5.5], "optB88-vdW": [-0.56, 0.96, 2.1, 3.9, 5.2], "RPBE": [-0.5, 1.05, 1.2, 3.1, 4.5], "bonds_at_the_saddle": "Ni–C 3.09 Å", "log10_prefactor": 12.3}, {"step": "CH2CHCH2* → CH2CHCH* + H*", "values": "as above"}, {"step": "CH2CHCH* → CHCHCH* + H*", "values": "as above"}, {"step": "CHCHCH* → C2H2* + CH*", "times": "2/5", "values": "as above"}, {"step": "2 CH* → C2H2*", "times": "1/5", "values": "as above"}, {"step": "CHCHCH* + C2H2* → CHCHCHCHCH*", "times": "3/5", "values": "as above"}, {"step": "CHCHCHCHCH* → (Cp)*", "times": "3/5", "values": "as above"}, {"step": "(Cp)* + H* → CpH*", "times": "8/5", "values": "as above"}, {"step": "CpH* → CpH(g)", "times": "8/5", "values": "as above"}, {"step": "2 H* → H2*", "times": "1/5", "values": "as above"}, {"step": "H2* → H2(g)", "times": "1/5", "values": "as above"}]}, "by_thermodynamics": {"about": "Each reactant's most favourable overall reaction by itself or with the film, whatever its rate, among the calculated solids and this network's gases, by rev-vdW-DF2's free energy at 300 °C.", "Ni(CH2CHCH2)Cp": {"reaction": "17 NiSi(s) + Ni(CH2CHCH2)Cp(g) → 9 Ni2Si(s) + 8 SiC(s) + 5 H2(g)", "electronic energy, and free energy at 200, 300 and 400 °C with each gas at 1 bar, in eV": {"rev-vdW-DF2": [-3.74, -6.49, -6.87, -7.23], "r²SCAN+rVV10": [-4.73, -7.48, -7.86, -8.22], "optB88-vdW": [-4.34, -7.09, -7.47, -7.83], "RPBE": [-1.29, -4.03, -4.41, -4.77]}, "agreement": "The functionals agree on the sign at 300 °C, where they differ by up to 3.45 eV, or 52% of its mean size."}, "SiH2Cl2": {"reaction": "1/2 NiSi(s) + SiH2Cl2(g) → 1/2 NiSi2(s) + 1/2 SiCl4(g) + H2(g)", "electronic energy, and free energy at 200, 300 and 400 °C with each gas at 1 bar, in eV": {"rev-vdW-DF2": [-0.1, -0.29, -0.32, -0.35], "r²SCAN+rVV10": [-0.14, -0.33, -0.36, -0.39], "optB88-vdW": [-0.02, -0.21, -0.24, -0.28], "RPBE": [0.04, -0.15, -0.18, -0.21]}, "agreement": "The functionals agree on the sign at 300 °C, where they differ by up to 0.18 eV, or 65% of its mean size."}}, "decomposition_in_the_gas": {"method": "Single points in Gaussian bases in our DFT code, on PBE0-D3(BJ) structures, for the single steps that a search with the learned potential OrbMol-v2 found likeliest. Saddles have transition-state theory's rates, and bonds that break without one a ceiling, from rejoining at every collision. The rates are for 10 Pa of the vapour in 100 Pa of N2, and are forward ones alone, so less is lost where the products rejoin. Surfaces, chains and routes of several steps aren't counted, and can be far faster. Against 5 measured rates of silanes' and aluminium alkyls' eliminations at high pressure, the rates were off by a mean factor of 18.1 in ωB97M-V, 19.8 in PBE0-D3(BJ) and 86.0 in r²SCAN-D4. As free-energy barriers, in ωB97M-V, 8 differences between them of over 0.2 eV (0.68 on average) were 29% off, and 100% had the right sign. So ωB97M-V missed our pass mark (tenfold, with differences under 50% off and 85% right in sign). No transition metal's rate was checked, nor the slowing at low pressure. These rates aren't in the simulation.", "Ni(CH2CHCH2)Cp": {"fastest_at_400_°C": "Ni(CH2CHCH2)Cp → NiHCp + CH2CCH2", "doubts": ["Some of these results are doubtful; see the notes after them."], "log10 of a ceiling on the calculated channels' forward rate per second at 200, 300 and 400 °C": {"ωB97M-V": [-7.3, -2.6, 0.7], "PBE0-D3(BJ)": [-8.6, -3.6, -0.2], "r²SCAN-D4": [-12.4, -6.8, -2.9], "ωB97M(2)": [-23.1, -15.6, -10.4], "CCSD(T)": [-15.0, -8.9, -4.7]}, "notes_on_the_results": {"doubts": ["The fastest channel, Ni(CH2CHCH2)Cp → NiHCp + CH2CCH2, needs a change of spin, so its real rate may be lower by many powers of ten.", "ωB97M-V's energy of Ni(CH2CHCH2)Cp → NiHCp + CH2CCH2 is 70 kJ/mol below CCSD(T)'s 337 (both electronic), so the main value is unsure.", "The energy of Ni(CH2CHCH2)Cp → NiHCp + CH2CCH2 by ωB97M(2) lies 97 kJ/mol outside the other functionals' 267 to 313 (all electronic). Either side may be wrong."]}}, "SiH2Cl2": {"fastest_at_400_°C": "SiH2Cl2 → SiHCl + HCl", "log10 of the calculated channels' forward rate per second at 200, 300 and 400 °C": {"ωB97M-V": [-18.9, -13.3, -9.4], "PBE0-D3(BJ)": [-17.4, -12.1, -8.4], "r²SCAN-D4": [-18.2, -12.7, -8.9], "ωB97M(2)": [-19.7, -14.0, -10.0], "CCSD(T)": [-19.3, -13.6, -9.7]}}}}, "simulated_growth": {"about": "Simulated every 25 °C. Growth is the metal's atoms a nm² in the last cycle, and counts from 0.15. It's unlimited, as in chemical vapour deposition, if it's over 30 or if a dose of the precursor by itself still deposits over a quarter as much after 200 to 1,900 s of it, on the shared steps, which lack any traps or routes that this cycle's add. That deposit may then still be changing, by tenfold or more. What one reactant deposits otherwise is named at about that share, and etching is a net loss of the metal. Such rates assume an endless supply of gas. Self-limited growth needn't be saturated, since the cycle may clear the residues that stop a reactant by itself. A window is where growth is self-limited, the metal's share of the deposit is within 9 at.% of the film's, the precursor doesn't go on depositing with its residues, and no foreign solid is named. One is named only if it's favoured at the end of every dose (in unlimited growth, of the precursor's), among the elements and the incomplete set of compounds, nearly all binary, that were calculated. The face also has to hold over one atom a nm² of each of its foreign elements, even if only in whole ligands, so a solid may be favoured within a window too. Of several, the one that gains most for each of its atoms is named, though another may be more stable. All four functionals put every checked deposition from a halide, a carbonyl or RuO4 too far uphill, by about half of its enthalpy's mean size, so a lack of growth, or etching, may be false even where they agree.", "doubt": "The precursor's carbon has no sink in the model's main runs, so any that stays shuts the face, and limits the growth by assumption. A lack of deposition by the precursor alone, or a window's upper end, is therefore no sign that it's stable. In the other limit, if its carbon can also become graphite with no barrier, which may be too easy, the precursor alone still stops up to 650 °C in rev-vdW-DF2. Other residues, or fragments that don't reach bare C, can still shut the face, so that is no sign of stability either. ", "rev-vdW-DF2": {"outcomes": {"50 °C": "no growth of NiSi", "75 to 650 °C": "no growth of NiSi, with solid C favoured"}, "°C": [100, 150, 200, 250, 300, 350, 400], "Ni in a cycle": [0, 0, 0.013, 0, 0.0067, 0.012, 0.023], "Si in a cycle": [0, 0, 0, 0, 0, 0.013, 0.027], "Ni from the precursor alone, with no sink for its carbon": [0.0077, 0, 0, 0.022, 0.0076, 0, 0], "Ni from the precursor alone, if its residues can form solids, and its carbon graphite, with no barrier": [0.0077, 0, 0, 0.023, 0.0079, 0.0091, 0], "still_changing_in_the_last_cycle": "200 to 250, 400 to 425, 475 to 525 and 575 to 650 °C", "earlier_cycles_that_did_grow_where_the_last_doesn't,_if_ten_or_more": {"250 °C": 30, "275 °C": 19}, "C left in broken ligands by its first dose": [13, 19, 21, 22, 19, 19, 26], "at_400_°C_where_the_cycles_give_no_growth": {"left_on_each_nm2": {"cyclo[CCCHCHCH]*": 3.4, "cyclo[CH(Si)CHCHCHCH]*": 2.0, "Cl*": 0.82, "Ni*": 0.57}, "most_limiting_step": "The face is still slowly filling with C, of which the doses remove less than they bring."}}, "r²SCAN+rVV10": {"outcomes": {"50 °C": "no growth of NiSi", "75 to 650 °C": "no growth of NiSi, with solid C favoured"}, "°C": [100, 150, 200, 250, 300, 350, 400], "Ni in a cycle": [0, 0, 0.017, 0.0076, 0.013, 0.016, 0.0095], "Si in a cycle": [0, 0, 0.0082, 0, 0.0054, -0.0061, 0.016], "Ni from the precursor alone, with no sink for its carbon": [0, 0, 0, 0.029, 0, 0, 0], "Ni from the precursor alone, if its residues can form solids, and its carbon graphite, with no barrier": [0, 0, 0, 0.029, 0, 0, 0], "still_changing_in_the_last_cycle": "225 to 250, 350, 450 to 550 and 625 to 650 °C", "earlier_cycles_that_did_grow_where_the_last_doesn't,_if_ten_or_more": {"250 °C": 29, "275 °C": 11}, "C left in broken ligands by its first dose": [13, 13, 20, 21, 19, 22, 27], "at_400_°C_where_the_cycles_give_no_growth": {"left_on_each_nm2": {"cyclo[CCCHCHCH]*": 3.9, "Cl*": 2.0, "cyclo[CH(Si)CHCHCHCH]*": 1.5, "Ni*": 0.72}, "most_limiting_step": "None was confirmed. Making Cl* + H* → HCl* ten times faster both ways raises the growth a few cycles later from 0.0077 to 0.015, the most of 12 tried that pile up no residue, but that gain fades. Over the last 20 of 200 more cycles the mean growth is 0.0012 with that haste, and 0.0046 without. No other step was followed so long."}}, "optB88-vdW": {"outcomes": {"50 °C": "no growth of NiSi", "75 to 650 °C": "no growth of NiSi, with solid C favoured"}, "°C": [100, 150, 200, 250, 300, 350, 400], "Ni in a cycle": [0, 0, 0.016, 0, 0, 0.025, 0.0052], "Si in a cycle": [0, 0, 0.0053, 0, 0, 0.012, 0.014], "Ni from the precursor alone, with no sink for its carbon": [0, 0, 0, 0.0076, 0.01, 0, 0], "Ni from the precursor alone, if its residues can form solids, and its carbon graphite, with no barrier": [0, 0, 0, 0.0074, 0, 0, 0], "still_changing_in_the_last_cycle": "225 to 275, 400 and 450 to 500 °C", "earlier_cycles_that_did_grow_where_the_last_doesn't,_if_ten_or_more": {"250 °C": 20, "275 °C": 26, "300 °C": 15}, "C left in broken ligands by its first dose": [13, 16, 21, 21, 20, 18, 25], "at_400_°C_where_the_cycles_give_no_growth": {"left_on_each_nm2": {"cyclo[CCCHCHCH]*": 3.9, "Ni*": 2.5, "cyclo[CH(Si)CHCHCHCH]*": 2.0, "Cl*": 0.91}, "most_limiting_step": "None was confirmed. Making Cl* + H* → HCl* ten times faster both ways raises the growth a few cycles later from 0.0048 to 0.02, the most of 5 tried that pile up no residue, but that gain fades. Over the last 20 of 200 more cycles the mean growth is 0.00016 with that haste, and 0.0068 without. No other step was followed so long."}}, "RPBE": {"outcomes": {"50 to 100 °C": "no growth of NiSi", "125 to 625 °C": "no growth of NiSi, with solid C favoured", "650 °C": "self-limited growth, off the film's composition, with solid C favoured"}, "°C": [100, 150, 200, 250, 300, 350, 400], "Ni in a cycle": [0, 0, 0, 0, 0.04, 0, 0], "Si in a cycle": [0, 0, 0, 0, 0.02, 0, 0], "Ni from the precursor alone, with no sink for its carbon": [0, 0.023, 0, 0, 0.018, 0, 0], "Ni from the precursor alone, if its residues can form solids, and its carbon graphite, with no barrier": [0, 0.023, 0, 0, 0.023, 0.0068, 0], "still_changing_in_the_last_cycle": "300 to 325 and 650 °C", "earlier_cycles_that_did_grow_where_the_last_doesn't,_if_ten_or_more": {"325 °C": 18, "350 °C": 13}, "C left in broken ligands by its first dose": [0.0097, 0.8, 2.6, 3.2, 4.0, 3.7, 1.9], "at_400_°C_where_the_cycles_give_no_growth": {"left_on_each_nm2": {"Ni*": 2.6, "cyclo[CCCHCHCH]*": 2.6, "Si*": 2.4, "Cl*": 0.16}, "most_limiting_step": "SiH2Cl2* → SiHCl2* + H*, in the dose and purge of SiH2Cl2. Its barrier on the bare face is 0.28 eV. Made ten times faster both ways, it raises the growth a few cycles later from 5.8e-05 to 9.7e-05, the most of 22 tried that pile up no residue. Over the last 20 of 200 more cycles the mean growth is 2.8e-05 with that haste, and 1.5e-05 without."}}, "rev-vdW-DF2, if every adsorbate crowds every other": {"50 to 75 °C": "no growth of NiSi", "100 °C": "no growth of NiSi, with solid SiC favoured", "125 to 650 °C": "no growth of NiSi, with solid C favoured"}, "rev-vdW-DF2, if a metal atom can join or leave the film with one halogen, as at a kink": {"50 °C": "no growth of NiSi", "75 to 650 °C": "no growth of NiSi, with solid C favoured"}}, "one_simulated_cycle": {"about": "Cycle 100 of rev-vdW-DF2's simulation at 400 °C, on each nm². Only the largest amounts are given.", "doses": [{"dose": "Ni(CH2CHCH2)Cp", "gases_given_off_less_taken_up": {"SiCl2(g)": 0.045, "Ni(CH2CHCH2)Cp(g)": -0.015}, "left_after_its_purge": {"cyclo[CCCHCHCH]*": 3.4, "cyclo[CH(Si)CHCHCHCH]*": 2.0, "Cl*": 0.75, "Ni*": 0.64, "Si*": 0.14}, "change_in_solids": {"NiSi(s)": -0.17, "Ni3Si2(s)": 0.028, "Ni2Si(s)": 0.022}}, {"dose": "SiH2Cl2", "gases_given_off_less_taken_up": {"SiH2Cl2(g)": -9.2, "H2(g)": 9.2, "SiCl2(g)": 9.1, "HCl(g)": 0.088, "C2H2(g)": 0.0083}, "left_after_its_purge": {"cyclo[CCCHCHCH]*": 3.4, "cyclo[CH(Si)CHCHCHCH]*": 2.0, "Cl*": 0.82, "Ni*": 0.57, "Si*": 0.11}, "change_in_solids": {"NiSi(s)": 0.21, "Ni3Si2(s)": -0.03, "Ni2Si(s)": -0.024}}], "atoms_still_piling_up_in_each_cycle": {"C": 0.074, "H": 0.065, "Si": 0.011}}, "simulated_window_up_to_400_°C": {"rev-vdW-DF2": "none", "r²SCAN+rVV10": "none", "optB88-vdW": "none", "RPBE": "none", "agreement": "No functional has one.", "rev-vdW-DF2, if every adsorbate crowds every other": "none", "rev-vdW-DF2, if a metal atom can join or leave the film with one halogen, as at a kink": "none"}}